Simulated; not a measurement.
{"case": "Al in place of Ge or Si at the interface of Si₀.₇₅Ge₀.₂₅ on Si(110)", "method": "The results below are calculated by density functional theory, and not measured. Each follows the name of its functional. The learned potential PET-MAD relaxed 241 starting structures. From its lowest and displacements of the best, r²SCAN in our DFT code (PAW, 500 eV, Gaussian smearing of 0.1 eV) relaxed 28 to 0.02 eV/Å on a shifted 3×3 k-mesh, and gave the listed sites' values on 7×7. The cell keeps the clean superlattice's size. HSE06, also in our DFT code, ran on the whole cell at r²SCAN's structures. Its value is its difference from r²SCAN on 3×3, added to r²SCAN's. Taking that on 2×2 instead moves the energies and shifts that are given by up to 0.01 eV. Band edges are the bulk crystal's in the same functional, placed in the cell by the potential at its atoms. For the lower density, only each region's lowest site, and any undistorted rival of a distorted one, were relaxed again by r²SCAN in a wider cell, with spin where they had it and values on 3×4. The meshes leave a change of under about 0.03 eV between the densities unresolved. A site has spin only where a moment is given. Nothing has spin–orbit coupling.", "check_against_measurements": "Eight partition energies, of B, P and As between Si or Ge and SiGe and of Be and Zn at junctions on GaAs and InP, were compared with values worked out from measured concentrations, after scaling to the measured alloy where that differed. r²SCAN had the preferred side right in all eight and missed them by 0.05 eV (root mean square), and HSE06 by 0.07 eV, against 0.12 eV for guessing no preference. Arsenic was tested only against Ge, and the values on Si are means over two ordered alloys, of which that with 25% Ge gave P no preference. No measurement tested the segregation energies to the interface itself, the shifts, the offsets, any interstitial, any other dopant or host, or any other sort of junction.", "numerical_checks": "In 13 cases at such junctions, r²SCAN single points in VASP came within 0.02 eV of our DFT code's for one segregation energy each and any shift, and a finer k-mesh moved those by up to 0.02 eV. A longer search found no lower site for that energy. In eight more, with Li, Na, Cu, Br, Tl, Pb, Sc and Cd, r²SCAN in VASP came within 0.03 eV.", "limits": "This is one ordered interface at 0 K, with one dopant atom in each cell. It has no steps, dislocations, vacancies, clusters or second phases, which can dominate a real sample, and nothing tests whether so much of the dopant would dissolve.", "interface": "Calculated figures here are r²SCAN's, unless another method is named. The cell is a coherent (110) superlattice of 27 Å of Si and 27 Å of Si₀.₇₅Ge₀.₂₅, in the diamond structure, at r²SCAN's lattice constant of Si (a = 5.444 Å). The Si₀.₇₅Ge₀.₂₅ is compressed by 0.9% in the plane. The Si₀.₇₅Ge₀.₂₅ is an ordered stand-in for the random alloy, in which every atom has one Ge and three Si neighbours. The atoms and the period were relaxed in r²SCAN from the ideal lattice's sites. No intermixed or stepped interface was tried, and there are no dislocations.", "definitions": "The segregation energy is that of the cell with Al on the lowest site found at the interface, less that with it on the lowest found in one side's interior, both in place of Ge or Si. It is negative where the dopant prefers the interface, which reaches from about 5.0 Å under the boundary to 3.9 Å over it. The boundary is the height at which Si, below, meets Si₀.₇₅Ge₀.₂₅. The energies in sites count from that lowest site at the interface. Every cell is neutral and has one dopant, so in an interior too the dopants form a sheet. Its carriers can pass to the other side, 1 to 2 nm away, so that reference isn't a bulk crystal's at a set Fermi level. The shift is the rise that the dopant gives to the bands of Si₀.₇₅Ge₀.₂₅ against those of Si, from the electrostatic potential at each side's deep atoms, followed along its slope to the boundary. Only one of the cell's two interfaces is doped. An offset is the edge of Si₀.₇₅Ge₀.₂₅ less that of Si. Al was also tried as an interstitial, with DFT only where the potential put that near the lowest. Sites that replace different atoms are compared at the chemical potentials that the crystals Si and Si₃Ge set.", "warnings": ["The alloy is one ordered arrangement. In r²SCAN two such alloys on Si departed from a steady trend with Ge by about 0.1 eV in the conduction offset and 0.06 eV in donors' energies, so smaller values needn't have a random alloy's sign."], "dopant_density_in_1e14_per_cm2": 1.19, "segregation_energy_eV": {"from the interior of Si": {"r2SCAN": -0.15, "HSE06": -0.16}, "from the interior of Si₀.₇₅Ge₀.₂₅": {"r2SCAN": 0.02, "HSE06": 0.02}}, "band_offset_shift_eV": {"r2SCAN": null, "HSE06": null}, "lowest_site_at_the_interface": {"relaxed_in": "r2SCAN", "place": "the second atomic layer of Si₀.₇₅Ge₀.₂₅", "sort": "in place of Si", "height_over_the_boundary_A": 2.9, "neighbours": "3 Si at 2.42 to 2.43 Å and 1 Ge at 2.43 Å", "replaces_atom": 121}, "partition_energy_eV": {"inside Si₀.₇₅Ge₀.₂₅ less inside Si": {"r2SCAN": -0.17, "HSE06": -0.18}}, "band_offsets_eV": {"r2SCAN": {"clean": {"valence": 0.18, "conduction": -0.09}}, "HSE06": {"clean": {"valence": 0.2, "conduction": -0.09}}}, "at_a_lower_density_in_r2SCAN": {"dopant_density_in_1e14_per_cm2": 0.6, "segregation_energy_eV": {"from the interior of Si": -0.14, "from the interior of Si₀.₇₅Ge₀.₂₅": 0.02}, "band_offset_shift_eV": null, "neighbours_at_the_interface": "3 Si at 2.41 to 2.42 Å and 1 Ge at 2.43 Å"}, "sites": [{"relaxed_in": "r2SCAN", "place": "the interior of Si", "sort": "in place of Si", "height_over_the_boundary_A": -14.4, "neighbours": "4 Si at 2.42 to 2.43 Å", "replaces_atom": 49, "counts_as_the_interface": false, "energy_eV": {"r2SCAN": 0.15, "HSE06": 0.16}}, {"relaxed_in": "r2SCAN", "place": "the fifth atomic layer of Si", "sort": "in place of Si", "height_over_the_boundary_A": -8.7, "neighbours": "4 Si at 2.42 to 2.43 Å", "replaces_atom": 73, "counts_as_the_interface": false, "energy_eV": {"r2SCAN": 0.15}}, {"relaxed_in": "r2SCAN", "place": "the third atomic layer of Si", "sort": "in place of Si", "height_over_the_boundary_A": -4.8, "neighbours": "4 Si at 2.43 Å", "replaces_atom": 91, "counts_as_the_interface": true, "energy_eV": {"r2SCAN": 0.13}, "band_offset_shift_eV": {"r2SCAN": null}}, {"relaxed_in": "r2SCAN", "place": "the first atomic layer of Si", "sort": "in place of Si", "height_over_the_boundary_A": -1.0, "neighbours": "3 Si at 2.42 to 2.43 Å and 1 Ge at 2.43 Å", "replaces_atom": 105, "counts_as_the_interface": true, "energy_eV": {"r2SCAN": 0.03}, "band_offset_shift_eV": {"r2SCAN": null}}, {"relaxed_in": "r2SCAN", "place": "the first atomic layer of Si₀.₇₅Ge₀.₂₅", "sort": "in place of Si", "height_over_the_boundary_A": 1.0, "neighbours": "3 Si at 2.42 to 2.43 Å and 1 Ge at 2.44 Å", "replaces_atom": 115, "counts_as_the_interface": true, "energy_eV": {"r2SCAN": 0.02}, "band_offset_shift_eV": {"r2SCAN": null}}, {"relaxed_in": "r2SCAN", "place": "the second atomic layer of Si₀.₇₅Ge₀.₂₅", "sort": "in place of Si", "height_over_the_boundary_A": 2.9, "neighbours": "3 Si at 2.42 to 2.43 Å and 1 Ge at 2.43 Å", "replaces_atom": 121, "counts_as_the_interface": true, "energy_eV": {"r2SCAN": 0.0, "HSE06": 0.0}, "band_offset_shift_eV": {"r2SCAN": null, "HSE06": null}}, {"relaxed_in": "r2SCAN", "place": "the second atomic layer of Si₀.₇₅Ge₀.₂₅", "sort": "in place of Si", "height_over_the_boundary_A": 2.9, "neighbours": "3 Si at 2.42 to 2.43 Å and 1 Ge at 2.44 Å", "replaces_atom": 123, "counts_as_the_interface": true, "energy_eV": {"r2SCAN": 0.01, "HSE06": 0.01}, "band_offset_shift_eV": {"r2SCAN": null, "HSE06": null}}, {"relaxed_in": "r2SCAN", "place": "the second atomic layer of Si₀.₇₅Ge₀.₂₅", "sort": "in place of Ge", "height_over_the_boundary_A": 2.9, "neighbours": "3 Si at 2.42 to 2.43 Å and 1 Ge at 2.43 Å", "replaces_atom": 125, "counts_as_the_interface": true, "energy_eV": {"r2SCAN": 0.02}, "band_offset_shift_eV": {"r2SCAN": null}}, {"relaxed_in": "r2SCAN", "place": "the interior of Si₀.₇₅Ge₀.₂₅", "sort": "in place of Ge", "height_over_the_boundary_A": 12.6, "neighbours": "3 Si at 2.42 Å and 1 Ge at 2.43 Å", "replaces_atom": 167, "counts_as_the_interface": false, "energy_eV": {"r2SCAN": 0.01}}, {"relaxed_in": "r2SCAN", "place": "the interior of Si₀.₇₅Ge₀.₂₅", "sort": "in place of Si", "height_over_the_boundary_A": 12.7, "neighbours": "3 Si at 2.42 Å and 1 Ge at 2.44 Å", "replaces_atom": 163, "counts_as_the_interface": false, "energy_eV": {"r2SCAN": -0.02, "HSE06": -0.02}}], "change_in_an_electrons_potential_energy": {"about": "In r²SCAN, with the dopant on that lowest site: the median over the other atoms in slices of 4 Å, against the deep atoms of Si.", "height_over_the_boundary_A": [-25, -21, -17, -13, -10, -6, -2, 2, 6, 10, 14, 18, 21, 25], "eV": [-0.05, -0.04, -0.02, 0.0, 0.02, 0.06, 0.11, 0.13, 0.11, 0.02, -0.04, -0.06, -0.06, -0.06]}, "why_null": ["For r²SCAN's shift, HSE06's shift, the lower density's shift and a shift in sites: the doped cell has a partly filled band or bent bands, so that the shift depends on where it's read."], "structures": {"about": "Cartesian positions in Å, both relaxed in r²SCAN. The doped one has the lowest site at the interface, and began from PET-MAD's relaxed structure. Atoms count from 1.", "cell": [[9.4299, 0.0, 0.0], [3.1433, 8.8906, 0.0], [0.0, 0.0, 54.2579]], "boundary_z": 26.69, "clean": ["Si -0.015 0.019 0.723", "Si 6.272 4.464 0.723", "Si 7.082 6.674 0.694", "Si 0.796 2.229 0.694", "Si 7.061 -0.008 0.693", "Si 3.918 4.437 0.693", "Si 3.150 2.212 0.707", "Si 9.436 6.657 0.707", "Si 3.925 7.783 2.631", "Si 7.069 3.338 2.630", "Si 6.284 7.782 2.619", "Si 9.428 3.337 2.619", "Si 6.284 1.113 2.619", "Si 3.141 5.558 2.619", "Si 3.930 1.110 2.634", "Si 10.217 5.555 2.634", "Si 3.139 2.227 4.552", "Si 9.427 6.672 4.551", "Si 7.069 6.668 4.545", "Si 0.782 2.223 4.546", "Si 7.073 0.002 4.546", "Si 3.929 4.448 4.546", "Si 0.000 0.000 4.557", "Si 6.286 4.445 4.557", "Si 3.926 1.113 6.475", "Si 10.213 5.559 6.475", "Si 6.285 7.780 6.472", "Si 9.428 3.336 6.473", "Si 3.928 7.780 6.479", "Si 7.071 3.335 6.480", "Si 6.285 1.113 6.472", "Si 3.141 5.558 6.472", "Si -0.002 0.001 8.402", "Si 6.284 4.447 8.402", "Si 7.071 6.669 8.398", "Si 0.784 2.224 8.399", "Si 7.070 0.001 8.398", "Si 3.926 4.446 8.398", "Si 3.141 2.224 8.400", "Si 9.428 6.669 8.401", "Si 3.927 7.781 10.326", "Si 7.070 3.336 10.326", "Si 6.285 7.781 10.324", "Si 9.428 3.336 10.324", "Si 6.285 1.113 10.324", "Si 3.142 5.558 10.324", "Si 3.928 1.112 10.325", "Si 10.214 5.558 10.325", "Si 3.141 2.223 12.250", "Si 9.428 6.669 12.249", "Si 7.070 6.669 12.249", "Si 0.784 2.224 12.249", "Si 7.070 0.001 12.249", "Si 3.927 4.446 12.249", "Si -0.002 0.001 12.250", "Si 6.284 4.446 12.251", "Si 3.927 1.113 14.175", "Si 10.214 5.558 14.175", "Si 6.285 7.781 14.175", "Si 9.428 3.335 14.175", "Si 3.928 7.780 14.174", "Si 7.071 3.335 14.174", "Si 6.285 1.112 14.175", "Si 3.142 5.558 14.175", "Si -0.001 0.001 16.098", "Si 6.285 4.446 16.099", "Si 7.071 6.669 16.100", "Si 0.784 2.223 16.100", "Si 7.071 0.001 16.101", "Si 3.927 4.447 16.100", "Si 3.142 2.224 16.099", "Si 9.428 6.669 16.100", "Si 3.928 7.780 18.023", "Si 7.071 3.335 18.023", "Si 6.285 7.780 18.025", "Si 9.429 3.335 18.026", "Si 6.285 1.112 18.026", "Si 3.142 5.557 18.027", "Si 3.927 1.113 18.024", "Si 10.214 5.557 18.024", "Si 3.142 2.222 19.949", "Si 9.429 6.668 19.949", "Si 7.071 6.670 19.952", "Si 0.785 2.224 19.952", "Si 7.071 0.000 19.952", "Si 3.929 4.445 19.952", "Si -0.001 0.002 19.945", "Si 6.285 4.447 19.945", "Si 3.930 1.110 21.873", "Si 10.217 5.555 21.873", "Si 6.284 7.779 21.879", "Si 9.427 3.334 21.879", "Si 3.926 7.782 21.868", "Si 7.070 3.336 21.867", "Si 6.287 1.113 21.878", "Si 3.144 5.558 21.877", "Si 0.000 -0.002 23.793", "Si 6.287 4.443 23.793", "Si 7.073 6.667 23.804", "Si 0.787 2.222 23.804", "Si 7.071 0.000 23.804", "Si 3.929 4.446 23.805", "Si 3.141 2.227 23.791", "Si 9.427 6.672 23.791", "Si 3.941 7.763 25.700", "Si 7.084 3.317 25.700", "Si 6.295 7.789 25.729", "Si 9.438 3.343 25.729", "Si 6.274 1.107 25.730", "Si 3.131 5.552 25.730", "Si 3.920 1.123 25.716", "Si 10.207 5.568 25.717", "Si 3.149 2.214 27.658", "Si 9.435 6.659 27.658", "Si 7.085 6.703 27.667", "Si 0.799 2.258 27.667", "Si 7.035 -0.001 27.667", "Si 3.892 4.444 27.667", "Ge -0.014 0.020 27.631", "Ge 6.273 4.465 27.631", "Si 3.937 1.100 29.586", "Si 10.224 5.545 29.586", "Si 6.313 7.774 29.617", "Si 9.456 3.328 29.617", "Ge 3.931 7.776 29.623", "Ge 7.075 3.331 29.623", "Si 6.283 1.084 29.617", "Si 3.139 5.530 29.617", "Si -0.003 0.005 31.581", "Si 6.283 4.451 31.580", "Si 7.046 6.670 31.565", "Si 0.760 2.225 31.566", "Si 7.080 0.026 31.566", "Si 3.936 4.472 31.566", "Ge 3.138 2.232 31.533", "Ge 9.424 6.676 31.532", "Si 3.937 7.769 33.492", "Si 7.080 3.324 33.492", "Si 6.283 7.753 33.515", "Si 9.427 3.308 33.515", "Si 6.313 1.106 33.515", "Si 3.169 5.551 33.515", "Ge 3.934 1.104 33.529", "Ge 10.220 5.550 33.529", "Si 3.139 2.230 35.480", "Si 9.425 6.675 35.481", "Si 7.078 6.693 35.465", "Si 0.792 2.247 35.465", "Si 7.047 0.003 35.465", "Si 3.904 4.448 35.465", "Ge -0.004 0.006 35.440", "Ge 6.283 4.451 35.440", "Si 3.936 1.102 37.393", "Si 10.223 5.547 37.392", "Si 6.312 7.774 37.415", "Si 9.456 3.329 37.414", "Ge 3.933 7.771 37.436", "Ge 7.078 3.326 37.435", "Si 6.283 1.085 37.415", "Si 3.140 5.530 37.415", "Si -0.006 0.008 39.385", "Si 6.281 4.453 39.384", "Si 7.047 6.672 39.365", "Si 0.760 2.227 39.365", "Si 7.077 0.024 39.365", "Si 3.934 4.470 39.365", "Ge 3.139 2.228 39.342", "Ge 9.425 6.673 39.341", "Si 3.935 7.770 41.296", "Si 7.079 3.325 41.295", "Si 6.282 7.753 41.316", "Si 9.426 3.308 41.316", "Si 6.312 1.106 41.315", "Si 3.169 5.552 41.315", "Ge 3.934 1.104 41.338", "Ge 10.220 5.550 41.338", "Si 3.136 2.231 43.287", "Si 9.423 6.676 43.287", "Si 7.076 6.692 43.266", "Si 0.789 2.247 43.266", "Si 7.046 0.004 43.266", "Si 3.903 4.450 43.265", "Ge -0.005 0.005 43.245", "Ge 6.281 4.450 43.244", "Si 3.934 1.103 45.199", "Si 10.221 5.549 45.199", "Si 6.313 7.775 45.215", "Si 9.456 3.330 45.215", "Ge 3.934 7.772 45.240", "Ge 7.077 3.327 45.240", "Si 6.281 1.086 45.216", "Si 3.138 5.531 45.215", "Si -0.008 0.010 47.188", "Si 6.279 4.455 47.188", "Si 7.047 6.672 47.166", "Si 0.760 2.227 47.166", "Si 7.076 0.025 47.165", "Si 3.932 4.470 47.165", "Ge 3.139 2.228 47.151", "Ge 9.426 6.673 47.151", "Si 3.932 7.773 49.100", "Si 7.076 3.328 49.100", "Si 6.279 7.753 49.114", "Si 9.423 3.308 49.114", "Si 6.313 1.108 49.114", "Si 3.170 5.553 49.114", "Ge 3.935 1.102 49.148", "Ge 10.222 5.549 49.149", "Si 3.134 2.234 51.095", "Si 9.420 6.680 51.095", "Si 7.074 6.695 51.063", "Si 0.788 2.250 51.063", "Si 7.045 0.005 51.064", "Si 3.902 4.451 51.064", "Ge -0.003 0.003 51.057", "Ge 6.283 4.449 51.057", "Si 3.921 1.121 53.023", "Si 10.208 5.566 53.023", "Si 6.323 7.781 53.014", "Si 9.467 3.336 53.014", "Ge 3.941 7.761 53.052", "Ge 7.085 3.316 53.051", "Si 6.271 1.078 53.013", "Si 3.128 5.523 53.013"], "doped": ["Si -0.010 0.018 0.697", "Si 6.276 4.463 0.697", "Si 7.086 6.673 0.668", "Si 0.799 2.228 0.668", "Si 7.066 -0.009 0.668", "Si 3.923 4.436 0.668", "Si 3.153 2.212 0.682", "Si 9.439 6.657 0.682", "Si 3.930 7.782 2.604", "Si 7.073 3.336 2.604", "Si 6.288 7.781 2.592", "Si 9.431 3.336 2.592", "Si 6.288 1.112 2.592", "Si 3.144 5.558 2.592", "Si 3.934 1.108 2.606", "Si 10.220 5.553 2.606", "Si 3.144 2.225 4.522", "Si 9.430 6.671 4.523", "Si 7.073 6.667 4.518", "Si 0.787 2.222 4.518", "Si 7.076 0.001 4.518", "Si 3.933 4.446 4.518", "Si 0.003 -0.001 4.528", "Si 6.290 4.444 4.528", "Si 3.931 1.112 6.444", "Si 10.218 5.557 6.445", "Si 6.289 7.780 6.443", "Si 9.432 3.334 6.443", "Si 3.932 7.778 6.449", "Si 7.076 3.333 6.449", "Si 6.289 1.112 6.443", "Si 3.145 5.557 6.443", "Si 0.002 0.001 8.371", "Si 6.289 4.446 8.371", "Si 7.076 6.668 8.367", "Si 0.789 2.223 8.367", "Si 7.075 -0.001 8.367", "Si 3.932 4.445 8.367", "Si 3.146 2.223 8.368", "Si 9.433 6.668 8.369", "Si 3.933 7.779 10.293", "Si 7.076 3.333 10.293", "Si 6.290 7.779 10.291", "Si 9.433 3.334 10.291", "Si 6.290 1.111 10.291", "Si 3.146 5.557 10.291", "Si 3.933 1.111 10.291", "Si 10.219 5.556 10.292", "Si 3.147 2.223 12.214", "Si 9.433 6.668 12.216", "Si 7.076 6.667 12.215", "Si 0.790 2.222 12.215", "Si 7.077 -0.001 12.215", "Si 3.933 4.445 12.215", "Si 0.004 0.000 12.216", "Si 6.290 4.445 12.216", "Si 3.934 1.110 14.136", "Si 10.220 5.556 14.139", "Si 6.291 7.779 14.139", "Si 9.434 3.334 14.139", "Si 3.934 7.779 14.138", "Si 7.077 3.333 14.138", "Si 6.291 1.111 14.139", "Si 3.147 5.557 14.139", "Si 0.004 0.000 16.061", "Si 6.291 4.445 16.061", "Si 7.077 6.667 16.063", "Si 0.791 2.222 16.063", "Si 7.077 -0.001 16.063", "Si 3.934 4.445 16.063", "Si 3.147 2.223 16.058", "Si 9.434 6.668 16.063", "Si 3.935 7.778 17.984", "Si 7.077 3.333 17.984", "Si 6.291 7.779 17.987", "Si 9.434 3.335 17.987", "Si 6.291 1.111 17.987", "Si 3.147 5.557 17.987", "Si 3.934 1.110 17.979", "Si 10.220 5.556 17.987", "Si 3.148 2.222 19.900", "Si 9.434 6.668 19.910", "Si 7.077 6.666 19.913", "Si 0.791 2.222 19.911", "Si 7.078 -0.001 19.913", "Si 3.934 4.444 19.911", "Si 0.005 0.000 19.905", "Si 6.290 4.445 19.905", "Si 3.936 1.108 21.818", "Si 10.222 5.553 21.832", "Si 6.291 7.778 21.839", "Si 9.432 3.334 21.836", "Si 3.934 7.781 21.828", "Si 7.075 3.334 21.828", "Si 6.292 1.111 21.838", "Si 3.148 5.559 21.836", "Si 0.007 0.005 23.750", "Si 6.284 4.444 23.750", "Si 7.081 6.664 23.766", "Si 0.793 2.226 23.762", "Si 7.078 -0.006 23.765", "Si 3.929 4.443 23.762", "Si 3.148 2.222 23.730", "Si 9.433 6.668 23.751", "Si 3.959 7.768 25.649", "Si 7.077 3.304 25.648", "Si 6.309 7.786 25.694", "Si 9.423 3.346 25.682", "Si 6.277 1.095 25.693", "Si 3.138 5.569 25.683", "Si 3.920 1.128 25.655", "Si 10.213 5.565 25.679", "Si 3.134 2.238 27.564", "Si 9.441 6.655 27.625", "Si 7.085 6.675 27.634", "Si 0.794 2.269 27.614", "Si 7.063 -0.008 27.634", "Si 3.886 4.455 27.614", "Ge 0.016 0.012 27.588", "Ge 6.274 4.436 27.589", "Al 3.934 1.105 29.550", "Si 10.226 5.544 29.559", "Si 6.314 7.694 29.595", "Si 9.475 3.323 29.591", "Ge 3.936 7.764 29.598", "Ge 7.087 3.324 29.598", "Si 6.360 1.060 29.595", "Si 3.141 5.513 29.591", "Si 0.029 -0.002 31.572", "Si 6.281 4.418 31.572", "Si 7.043 6.637 31.551", "Si 0.760 2.236 31.566", "Si 7.113 0.019 31.550", "Si 3.927 4.476 31.566", "Ge 3.131 2.243 31.542", "Ge 9.428 6.672 31.511", "Si 3.955 7.774 33.491", "Si 7.071 3.309 33.491", "Si 6.298 7.751 33.498", "Si 9.412 3.310 33.508", "Si 6.312 1.092 33.498", "Si 3.175 5.567 33.508", "Ge 3.929 1.113 33.522", "Ge 10.225 5.546 33.510", "Si 3.144 2.224 35.482", "Si 9.430 6.669 35.466", "Si 7.085 6.691 35.450", "Si 0.796 2.251 35.453", "Si 7.049 -0.004 35.450", "Si 3.901 4.446 35.453", "Ge -0.003 0.014 35.429", "Ge 6.277 4.454 35.429", "Si 3.938 1.100 37.391", "Si 10.226 5.545 37.380", "Si 6.316 7.773 37.399", "Si 9.458 3.329 37.403", "Ge 3.938 7.771 37.420", "Ge 7.080 3.324 37.420", "Si 6.285 1.083 37.399", "Si 3.141 5.530 37.402", "Si -0.003 0.006 39.369", "Si 6.284 4.451 39.370", "Si 7.049 6.669 39.349", "Si 0.763 2.224 39.351", "Si 7.081 0.024 39.349", "Si 3.937 4.468 39.351", "Ge 3.140 2.229 39.335", "Ge 9.426 6.675 39.327", "Si 3.938 7.769 41.280", "Si 7.081 3.323 41.280", "Si 6.284 7.752 41.299", "Si 9.427 3.307 41.300", "Si 6.315 1.105 41.299", "Si 3.171 5.551 41.300", "Ge 3.937 1.102 41.327", "Ge 10.223 5.548 41.320", "Si 3.140 2.230 43.273", "Si 9.426 6.675 43.269", "Si 7.080 6.691 43.248", "Si 0.793 2.247 43.249", "Si 7.050 0.002 43.248", "Si 3.906 4.448 43.249", "Ge -0.003 0.006 43.228", "Ge 6.283 4.451 43.228", "Si 3.937 1.102 45.183", "Si 10.224 5.548 45.181", "Si 6.315 7.775 45.197", "Si 9.458 3.330 45.197", "Ge 3.937 7.770 45.221", "Ge 7.080 3.325 45.221", "Si 6.284 1.085 45.197", "Si 3.140 5.530 45.197", "Si -0.004 0.009 47.168", "Si 6.282 4.454 47.168", "Si 7.049 6.671 47.146", "Si 0.763 2.226 47.146", "Si 7.080 0.025 47.146", "Si 3.936 4.470 47.146", "Ge 3.141 2.229 47.133", "Ge 9.428 6.674 47.131", "Si 3.936 7.773 49.080", "Si 7.079 3.328 49.080", "Si 6.282 7.753 49.093", "Si 9.425 3.307 49.094", "Si 6.316 1.109 49.094", "Si 3.173 5.554 49.094", "Ge 3.938 1.101 49.127", "Ge 10.225 5.547 49.126", "Si 3.138 2.234 51.072", "Si 9.424 6.679 51.072", "Si 7.079 6.694 51.041", "Si 0.793 2.249 51.041", "Si 7.048 0.005 51.041", "Si 3.905 4.450 51.041", "Ge 0.000 0.004 51.035", "Ge 6.286 4.449 51.035", "Si 3.925 1.120 53.000", "Si 10.212 5.565 52.999", "Si 6.326 7.781 52.990", "Si 9.469 3.336 52.990", "Ge 3.945 7.760 53.027", "Ge 7.089 3.314 53.027", "Si 6.275 1.077 52.990", "Si 3.131 5.522 52.990"]}, "run_times": ["r²SCAN relaxation in our DFT code, 29 runs (224 atoms): 134 to 453 s each on 16 vCPUs (AMD EPYC).", "search of the dopant's sites with the learned potential PET-MAD (224 atoms): 549 s on 16 vCPUs (Intel Xeon).", "r²SCAN single point in our DFT code, 22 runs (2 to 224 atoms): 4 to 339 s each on 16 vCPUs (AMD EPYC).", "r²SCAN single point in our DFT code, 15 runs (224 to 448 atoms): 272 to 694 s each on 32 vCPUs (AMD EPYC).", "HSE06 single point in our DFT code, 5 runs (224 atoms): 175 to 514 s each on 60 vCPUs (Intel Xeon).", "HSE06 single point in our DFT code, 5 runs (224 atoms): 109 to 155 s each on 32 vCPUs (AMD EPYC).", "r²SCAN relaxation in our DFT code, 4 runs (448 atoms): 118 to 394 s each on 32 vCPUs (AMD EPYC).", "r²SCAN band edges of a bulk crystal in our DFT code, 4 runs (2 to 8 atoms): 4 to 16 s each on 16 vCPUs (AMD EPYC).", "HSE06 band edges of a bulk crystal in our DFT code, 2 runs (2 to 8 atoms): 6 to 18 s each on 16 vCPUs (AMD EPYC)."]}